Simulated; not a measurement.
{"formula": "Cs4LaNp3O12", "space_group": "I4/mmm", "property": "Bader charges", "method": {"name": "r²SCAN+U (U = 1 eV on Np), with Bader's analysis of the density", "program": "our DFT code", "known_error": "In our tests on over 100 crystals, our DFT code's and VASP's mean charges of an element differed by 0.01 e in the median, and by about 0.3 e at most, in perchlorates, where our DFT code's match a calculation with all the electrons."}, "notes": ["Sites are numbered by element in the order of the structure's list, and are given only where an element's atoms differ by 0.05 e or more.", "A Bader charge is not an oxidation state: in a salt it's usually smaller, and in an alloy it also counts how the atoms share the space.", "Our own script averages the atoms' charges, and gives any maximum of the density on a bond between two like atoms of a non-metal or metalloid to those atoms.", "The values leave out spin–orbit coupling.", "The remaining notes are on the crystal's structure and ground state.", "The ground state's moments on neptunium are the spins alone, without the orbital moments that spin–orbit coupling brings. The real moments on neptunium, and their order, may be quite different, or they may vanish.", "With spin–orbit coupling a gap in r²SCAN+U is usually too narrow, so it needn't be nearer the real one than the gap without.", "r²SCAN+U can choose the wrong magnetic order, or give one to a crystal that really has none.", "With a U, an order of the f orbitals can distort a crystal far more than it really does."], "caution": "The crystal's structure or ground state is in some doubt; see the notes after the results.", "structure": {"cell": {"a": 8.861, "c": 8.857}, "sites": [["Cs", "8f", 0.25, 0.25, 0.25], ["La", "2a", 0, 0, 0], ["Np", "2b", 0, 0, 0.5], ["Np", "4c", 0, 0.5, 0], ["O", "4d", 0, 0.5, 0.25], ["O", "4e", 0, 0, 0.2811], ["O", "8i", 0.2727, 0, 0], ["O", "8j", 0.2353, 0.5, 0]], "relaxed_in": "r²SCAN+U (U = 1 eV on Np)", "starting_structure": "a calculated one from the Alexandria database"}, "values": {"mean_charges_e": {"Cs": 0.83, "La": 2.2, "Np": 2.77, "O": -1.15}, "charges_of_unlike_sites_e": {"Np1": 2.69, "Np2": 2.81}, "mean_basin_volumes_Å3": {"Cs": 28.5, "La": 18.8, "Np": 14.6, "O": 14.3}}, "ground_state": {"method": "r²SCAN+U", "program": "our DFT code", "energy_above_hull_meV_per_atom": 61, "magnetic_order": "antiferromagnetic", "kind_of_order_is_decided_in_this_method": false}, "notes_on_the_results": {"notes": ["The remaining notes are on the crystal's structure and ground state.", "The crystal's relaxation began in space group Im-3m with 20 atoms in the primitive cell, and didn't keep that symmetry.", "The ground state's band edges weren't searched for again with spin–orbit coupling, so its gap with that may be too wide."]}, "run_times": {"this_property": ["Our DFT code, r²SCAN+U single point with Bader charges (40 atoms, 54 k-points, spin-polarised): 2.8 min on 16 vCPUs (Intel Xeon)."]}}